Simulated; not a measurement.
{"formula": "MgNbTeO6", "space_group": "P-31c", "property": "a calculation that gave no result", "of": {"calculation": "magnetocrystalline anisotropy", "settings": {"functional": "r2SCAN", "self-consistent": false}}, "method": {"name": "magnetocrystalline anisotropy, for the crystal as relaxed in r²SCAN", "program": "dft"}, "notes": ["The remaining notes are on the crystal's structure and ground state.", "Without a U, r²SCAN can turn an insulating oxide or halide with moments into a metal.", "r²SCAN can give a metal moments that are too large, or that the real one lacks, and can choose the wrong order."], "caution": "The crystal's structure or ground state is in some doubt; see the notes after the results.", "structure": {"cell": {"a": 5.266, "c": 8.958}, "sites": [["Mg", "2b", 0, 0, 0], ["Nb", "2c", "1/3", "2/3", 0.25], ["Te", "2d", "2/3", "1/3", 0.25], ["O", "12i", 0.002, 0.3494, 0.1324]], "relaxed_in": "r²SCAN", "starting_structure": "a calculated one from the Alexandria database"}, "ground_state": {"method": "r²SCAN", "program": "dft", "energy_above_hull_meV_per_atom": 213, "magnetic_order": "ferromagnetic", "kind_of_order_is_decided_in_this_method": false}, "notes_on_the_results": {"notes": ["The anisotropy is not settled, since the spins' response to spin–orbit coupling could not be solved.", "The remaining notes are on the crystal's structure and ground state.", "The magnetic order is undecided, since the lowest states are too close to rank with confidence.", "The Nb ions lie on a symmetry axis and, by a rough count from the net moment, may have their d level partly filled, and no run started from a Jahn–Teller distortion that alternates from ion to ion. So r²SCAN could have missed a gap that needs such a distortion, or an order of the orbitals or charges.", "By the formula's charges, its Te has a partly filled s shell, so in the real crystal those ions may split into two valences, and have no moments. In our tests the lowest forms of BaBiO₃, SrBiO₃ and BiO₂ had two Bi sites and no moments."]}, "run_times": {"this_calculation": ["r²SCAN single point with force-theorem magnetic anisotropy, stopped by an error (18 atoms, 245 k-points, spin-polarised): 37 s on 16 vCPUs (Intel Xeon)."]}}